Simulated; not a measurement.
{"formula": "C8H6FKO3", "space_group": "P2_1/c", "property": "one free layer's structure and bands, and the energy to peel it off the crystal", "method": {"name": "r²SCAN+rVV10, with HSE06 for the gap that is marked so", "program": "dft", "known_error": "In our tests its exfoliation energies lay within the wide scatter of measurements for three crystals and 35% under the one measurement for a fourth, the gaps of 11 monolayers were on average a fifth narrower than tunnelling spectra give on a substrate (which itself narrows them), and the ionisation energies of three dichalcogenides were within 0.15 eV of the usual values on a substrate, so that with the narrow gaps their affinities came out 0.4 to 0.6 eV too large, while wide-gap BN's ionisation energy was 1.5 eV too small. Those tests were all without HSE06."}, "notes": ["The layer's values leave out spin–orbit coupling.", "The shortest contact between the crystal's layers is H–F.", "The layer was relaxed with about 14 Å of vacuum between its images, keeping its symmetry, and wasn't tested for distortions or unstable vibrations. Its cell is converged to about 0.3% by its stress, with any steps made between relaxations in fixed cells.", "The space group and the ground state are the bulk crystal's, as are the sizes of the errors in the later notes, though their warnings about the method hold for the layer too.", "The remaining notes are on the crystal's structure and ground state.", "The gap in r²SCAN+rVV10 is typically 20 to 30% too narrow, by our tests."], "caution": "Some of these results are doubtful; see the notes after them.", "values": {"exfoliation_energy_meV_per_Å2": 10.9, "exfoliation_energy_meV_per_atom": 7, "exfoliation_energy_without_relaxing_the_layer_meV_per_Å2": 13.7, "layer_band_gap_eV": 3.86, "layer_gap_is_direct": true, "layer_valence_top_at": "Γ", "layer_conduction_bottom_at": "Γ", "layer_band_gap_hse06_eV": 4.71, "layer_ionisation_energy_eV": 6.4, "layer_electron_affinity_eV": 2.54, "layer_magnetic_order": "none", "layer_thickness_between_outermost_nuclei_Å": 17.17, "layer_strain_when_freed_percent": {"least": -3.5, "greatest": 1.7}, "layer_spacing_in_the_crystal_Å": 17.61, "shortest_contact_between_layers_Å": 2.53}, "structure": {"free_layer": {"layer_group_in_its_standard_setting": "p2_1/b11", "cell": {"a": 6.428, "b": 6.898, "gamma": 90.0}, "columns": ["element", "x", "y", "height_Å"], "atoms": [["K", 0.2638, 0.0223, -1.118], ["K", 0.7638, 0.4777, -1.118], ["K", 0.2362, 0.5223, 1.118], ["K", 0.7362, 0.9777, 1.118], ["H", 0.0592, 0.8467, -8.085], ["H", 0.5592, 0.6533, -8.085], ["H", 0.0746, 0.3401, -6.467], ["H", 0.5746, 0.1599, -6.467], ["H", 0.3892, 0.6584, -5.865], ["H", 0.8892, 0.8416, -5.865], ["H", 0.4024, 0.1616, -4.217], ["H", 0.9024, 0.3384, -4.217], ["H", 0.2414, 0.5262, -4.145], ["H", 0.7414, 0.9738, -4.145], ["H", 0.3746, 0.7349, -3.554], ["H", 0.8746, 0.7651, -3.554], ["H", 0.1254, 0.2349, 3.554], ["H", 0.6254, 0.2651, 3.554], ["H", 0.2586, 0.0262, 4.145], ["H", 0.7586, 0.4738, 4.145], ["H", 0.0976, 0.6616, 4.217], ["H", 0.5976, 0.8384, 4.217], ["H", 0.1108, 0.1585, 5.865], ["H", 0.6108, 0.3416, 5.865], ["H", 0.4254, 0.8401, 6.467], ["H", 0.9254, 0.6599, 6.467], ["H", 0.4408, 0.3467, 8.085], ["H", 0.9408, 0.1533, 8.085], ["C", 0.3234, 0.0047, -7.377], ["C", 0.8234, 0.4953, -7.377], ["C", 0.1327, 0.9149, -7.232], ["C", 0.6327, 0.5851, -7.232], ["C", 0.4244, 0.0923, -6.313], ["C", 0.9244, 0.4077, -6.313], ["C", 0.038, 0.9128, -5.978], ["C", 0.538, 0.5872, -5.978], ["C", 0.3292, 0.0915, -5.068], ["C", 0.8292, 0.4085, -5.068], ["C", 0.1354, 0.0031, -4.899], ["C", 0.6354, 0.4969, -4.899], ["C", 0.358, 0.5784, -3.427], ["C", 0.858, 0.9216, -3.427], ["C", 0.2781, 0.5346, -2.023], ["C", 0.7781, 0.9654, -2.023], ["C", 0.2219, 0.0346, 2.023], ["C", 0.7219, 0.4654, 2.023], ["C", 0.142, 0.0784, 3.427], ["C", 0.642, 0.4216, 3.427], ["C", 0.3646, 0.5031, 4.899], ["C", 0.8646, 0.9969, 4.899], ["C", 0.1708, 0.5915, 5.068], ["C", 0.6708, 0.9085, 5.068], ["C", 0.462, 0.4128, 5.978], ["C", 0.962, 0.0872, 5.978], ["C", 0.0756, 0.5923, 6.313], ["C", 0.5756, 0.9077, 6.313], ["C", 0.3673, 0.4149, 7.232], ["C", 0.8673, 0.0851, 7.232], ["C", 0.1766, 0.5047, 7.377], ["C", 0.6766, 0.9953, 7.377], ["O", 0.0523, 0.0153, -3.646], ["O", 0.5523, 0.4847, -3.646], ["O", 0.1337, 0.643, -1.62], ["O", 0.6337, 0.857, -1.62], ["O", 0.3561, 0.3956, -1.389], ["O", 0.8561, 0.1044, -1.389], ["O", 0.1439, 0.8956, 1.389], ["O", 0.6439, 0.6044, 1.389], ["O", 0.3663, 0.143, 1.62], ["O", 0.8663, 0.357, 1.62], ["O", 0.4477, 0.5153, 3.646], ["O", 0.9477, 0.9847, 3.646], ["F", 0.4163, 0.0048, -8.585], ["F", 0.9163, 0.4952, -8.585], ["F", 0.0837, 0.5048, 8.585], ["F", 0.5837, 0.9952, 8.585]], "relaxed_in": "r²SCAN+rVV10"}, "bulk_crystal": {"cell": {"a": 17.627, "b": 6.784, "c": 6.664, "beta": 92.54}, "sites": [["K", "4e", 0.0643, 0.0147, 0.2422], ["H", "4e", 0.1973, 0.7382, 0.1444], ["H", "4e", 0.2337, 0.5312, 0.2802], ["H", "4e", 0.2491, 0.1839, 0.1575], ["H", "4e", 0.3262, 0.6894, 0.1466], ["H", "4e", 0.3802, 0.1796, 0.0261], ["H", "4e", 0.4544, 0.6957, 0.0107], ["C", "4e", 0.1132, 0.5271, 0.2276], ["C", "4e", 0.1925, 0.5784, 0.1612], ["C", "4e", 0.2796, 0.0008, 0.4114], ["C", "4e", 0.2946, 0.1027, 0.2352], ["C", "4e", 0.3367, 0.6078, 0.0114], ["C", "4e", 0.3672, 0.101, 0.1619], ["C", "4e", 0.4092, 0.6112, 0.937], ["C", "4e", 0.4233, -0.0052, 0.2662], ["O", "4e", 0.0768, 0.1081, 0.6387], ["O", "4e", 0.091, 0.6281, 0.3725], ["O", "4e", 0.2074, 0.0173, 0.4768], ["F", "4e", 0.4943, -0.0086, 0.1972]], "relaxed_in": "r²SCAN+rVV10", "starting_structure": "a measured one from the Crystallography Open Database"}}, "ground_state": {"method": "r²SCAN+rVV10", "program": "dft", "energy_above_hull_meV_per_atom": 255, "magnetic_order": "none"}, "notes_on_the_results": {"notes": ["Where the edges lie is less sure than the gap, since other valleys may come close.", "In HSE06, by the DFT code, at the same positions and without spin–orbit coupling, the layer's gap is 4.71 eV, direct or nearly so. The crystal's gap in HSE06 is 4.62 eV."]}, "run_times": {"this_property": ["r²SCAN+rVV10 single point, 10 runs (76 atoms): from 16 s to 29 s (both of those: 32 k-points) on 16 vCPUs (AMD EPYC), summing to 3.4 min.", "r²SCAN+rVV10 relaxation in a fixed cell, 8 runs (76 atoms): from 42 s (32 k-points, 10 steps) to 63 s (16 k-points, cell with vacuum, 8 steps) on 16 vCPUs (AMD EPYC), summing to 7.1 min.", "r²SCAN+rVV10 single point with band energies, 2 runs (76 atoms, 16 k-points, cell with vacuum): 30 s (bands at 10 k-points) and 47 s (bands at 36 k-points) on 16 vCPUs (AMD EPYC).", "HSE06 single point with band energies, 2 runs (76 atoms, 9 k-points): 17 s (bands at 4 k-points) and 66 s (bands at 3 k-points, cell with vacuum) on 32 vCPUs (AMD EPYC).", "Together these used 3.9 vCPU-hours."]}}